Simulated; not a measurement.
{"formula": "Bi17W3O33", "space_group": "P1", "property": "surface energy and band edges", "of": {"face": "(0 0 1)", "terminations": ["O, with O at 0.37 Å, Bi at 0.55 Å, BiO2 (out of BiO4) at 1.12 Å and WO at 1.35 Å beneath it as cut", "2 O (out of BiO4), with Bi at 0.86 Å and Bi at 1.22 Å beneath it as cut"]}, "method": {"name": "r²SCAN+U (U = 3 eV on W) on a slab", "program": "dft"}, "notes": ["The cut isn't flat, but goes round some atoms.", "The cut breaks 10.7 Bi–O (2.14 to 2.61 Å) bonds per nm², besides 4.9 Bi–O (2.71 to 3.28 Å) contacts, for the two new faces together.", "The slab's two sides differ, so its energy and stress are their means, and any pair of numbers is in the order of the terminations.", "With a U, the d or f electrons at a face may have several states, and no other was sought.", "The slab is bare and stoichiometric. A learned potential (PET-OMat) chose its cut.", "The values leave out spin–orbit coupling.", "The remaining notes are on the crystal's structure and ground state.", "The gap in r²SCAN+U may be too narrow, but a U on Mo or W can also open a gap in a crystal that is really a metal.", "The magnetic orders were compared without spin–orbit coupling, which is strong on W, and can change which is lowest.", "r²SCAN+U can choose the wrong magnetic order, or give one to a crystal that really has none.", "A U can give moments to a compound with one d electron that really has none, as it does the metal SrVO₃, and VO₂, whose ions really pair."], "caution": "Some of these results are doubtful; see the notes after them.", "structure": {"cell": {"a": 10.248, "b": 10.281, "c": 10.488, "alpha": 108.45, "beta": 116.67, "gamma": 101.93}, "sites": [["Bi", "1a", 0, 0, 0], ["Bi", "1a", 0.0059, 0.9226, 0.3333], ["Bi", "1a", 0.1036, 0.8092, 0.6952], ["Bi", "1a", 0.1793, 0.6388, 0.3768], ["Bi", "1a", 0.2459, 0.5183, 0.7436], ["Bi", "1a", 0.2762, 0.3974, 0.0684], ["Bi", "1a", 0.3161, 0.2892, 0.4146], ["Bi", "1a", 0.391, 0.2175, 0.772], ["Bi", "1a", 0.42, 0.113, 0.1349], ["Bi", "1a", 0.463, 1.0036, 0.483], ["Bi", "1a", 0.5116, 0.8774, 0.8059], ["Bi", "1a", 0.5788, 0.799, 0.1825], ["Bi", "1a", 0.6782, 0.5944, 0.8863], ["Bi", "1a", 0.6939, 0.5003, 0.2271], ["Bi", "1a", 0.7636, 0.4007, 0.5805], ["Bi", "1a", 0.8085, 0.2874, 0.9508], ["Bi", "1a", 0.9617, 0.103, 0.628], ["W", "1a", 0.0973, 0.71, 0.0374], ["W", "1a", 0.5822, 0.6849, 0.5153], ["W", "1a", 0.8817, 0.2153, 0.2666], ["O", "1a", 0.0489, 0.3205, 0.481], ["O", "1a", 0.0471, 0.9932, 0.7696], ["O", "1a", 0.0584, 0.1342, 0.2449], ["O", "1a", 0.0882, 0.7981, 0.4812], ["O", "1a", 0.1814, 0.9092, 0.0403], ["O", "1a", 0.188, 0.3014, 0.8036], ["O", "1a", 0.218, 0.8287, 0.2884], ["O", "1a", 0.2394, 0.1967, 0.1379], ["O", "1a", 0.2739, 0.6521, 0.6224], ["O", "1a", 0.2702, 0.6756, 0.0602], ["O", "1a", 0.3156, 0.1234, 0.5075], ["O", "1a", 0.3429, 0.965, 0.8388], ["O", "1a", 0.4043, 0.4221, 0.7263], ["O", "1a", 0.3754, 0.5313, 0.3481], ["O", "1a", 0.4486, 0.8072, 0.5428], ["O", "1a", 0.4546, 0.3053, 0.0885], ["O", "1a", 0.4934, 0.7258, 0.9363], ["O", "1a", 0.5019, 0.2171, 0.3921], ["O", "1a", 0.4965, 0.5665, 0.1371], ["O", "1a", 0.5542, 0.1023, 0.7419], ["O", "1a", 0.6731, 0.4005, 0.7214], ["O", "1a", 0.6363, 0.6999, 0.7202], ["O", "1a", 0.6522, 0.3864, 0.9829], ["O", "1a", 0.6914, 0.8184, 0.4868], ["O", "1a", 0.7298, 0.2709, 0.2805], ["O", "1a", 0.6798, 0.5389, 0.4786], ["O", "1a", 0.7683, 0.1136, 0.0283], ["O", "1a", 0.7717, 0.7331, 0.2146], ["O", "1a", 0.8009, 0.0281, 0.2525], ["O", "1a", 0.9382, 0.8066, 0.0477], ["O", "1a", 0.9558, 0.3826, 0.225], ["O", "1a", 0.9741, 0.6189, 0.8162], ["O", "1a", 0.9893, 0.561, 0.0582]], "relaxed_in": "r²SCAN+U (U = 3 eV on W)", "starting_structure": "a calculated one from the Alexandria database", "slab": {"atoms": 159, "thickness_A": 24.8, "surface_cell": {"a": 10.28, "b": 10.25, "gamma": 78.1}}}, "values": {"mean_surface_energy_J_per_m2": null, "ionisation_energy_eV": null, "electron_affinity_eV": null}, "ground_state": {"method": "r²SCAN+U", "program": "dft", "energy_above_hull_meV_per_atom": 53, "magnetic_order": "ferromagnetic", "kind_of_order_is_decided_in_this_method": false}, "notes_on_the_results": {"notes": ["Those differ slightly, which adds to the error of any difference between the runs, and can by itself fail a check.", "As cut, the slab has an electric field inside, from a polar cut or from charge that passes between its sides, and it wasn't relaxed. Another termination of this face needn't have one. Such a field tilts a slab's levels, and makes its energy depend on its thickness. So its figures are unreliable, and none is given as a value.", "The remaining notes are on the crystal's structure and ground state.", "The crystal's relaxation moved far from the starting structure.", "The magnetic order is undecided, since the lowest states are too close to rank with confidence. The spins lie 10.2 Å or more apart and hardly couple, so they would be paramagnetic at all but the lowest temperatures.", "The ground state's band edges weren't searched for again with spin–orbit coupling, so its gap with that may be too wide."], "on_the_method": {"known_error": "None applies, since it gives no value."}}, "run_times": {"this_property": ["The learned potential PET-OMat, first guess at the structure, which DFT may not use (53 atoms): 19 s on 4 vCPUs (AMD EPYC).", "The learned potential PET-OMat, screening and relaxations of candidate slabs, 8 runs: from 9 s (at most 96 atoms) to 16 min (at most 200 atoms, 14 faces) on 16 vCPUs, summing to 26 min.", "r²SCAN+U single point, 12 runs (spin-polarised): from 21 s (53 atoms, 12 k-points) to 22 min (159 atoms, 9 k-points, cell with vacuum) on 16 vCPUs, summing to 80 min.", "r²SCAN+U single point, 8 runs (spin-polarised): from 9.2 min (53 atoms, 288 k-points) to 92 min (159 atoms, 36 k-points, cell with vacuum) on 32 vCPUs (Intel Xeon), summing to 4.5 h.", "r²SCAN+U single point, out of memory (159 atoms, 36 k-points, spin-polarised, cell with vacuum): 25 s on 32 vCPUs (Intel Xeon).", "r²SCAN+U relaxation in a fixed cell, 3 runs (spin-polarised): from 2.4 min (53 atoms, 12 k-points, 9 steps) to 14 min (106 atoms, 4 k-points, cell with vacuum, 12 steps) on 16 vCPUs (Intel Xeon), summing to 23 min.", "r²SCAN+U relaxation in a fixed cell (159 atoms, 9 k-points, spin-polarised, cell with vacuum, 24 steps): 46 min on 32 vCPUs (Intel Xeon).", "r²SCAN+U single point with band energies, 2 runs (spin-polarised): 37 s (53 atoms, 8 k-points, bands at 1 k-point) and 31 min (159 atoms, 9 k-points, bands at 14 k-points, cell with vacuum) on 16 vCPUs (Intel Xeon).", "r²SCAN+U single point (159 atoms, 4 k-points, spin-polarised, cell with vacuum): 44 min on 32 vCPUs (Intel Xeon).", "HSE06 single point with band energies, 2 runs (53 atoms, 8 k-points, bands at 3 k-points, spin-polarised): 2.8 to 4.5 min each on 32 vCPUs.", "PBEsol+U single point, 2 runs (53 atoms, 8 k-points, spin-polarised): 19 s each on 16 vCPUs (AMD EPYC).", "PBEsol+U search for the lowest filling of the orbitals (53 atoms, 8 k-points, spin-polarised, light settings): 3.1 min on 16 vCPUs (AMD EPYC).", "Together these used 242 vCPU-hours.", "These runs were for 6 cuts of its faces together."]}}